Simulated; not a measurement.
{"formula": "Hf11N12", "space_group": "P-1", "property": "electric field gradients and quadrupole couplings", "method": {"name": "r²SCAN", "program": "dft", "known_error": "In our tests on 74 crystals, 83 quadrupole couplings of various elements lay typically 10% from the measured ones, and within 25% four times in five, though small ones can be far off."}, "notes": ["The gradients are for atoms at rest. Vzz is the tensor's principal value of largest size. A coupling is the size of eQVzz/h, for the isotope's tabulated quadrupole moment Q (Stone, IAEA, INDC(NDS)-0833, 2021). A site's number counts its element's sites in the structure's order.", "Spin–orbit coupling is left out, which can move the gradients at and beside Hf. In our tests it moved some heavy elements' by next to nothing, and Bi's in Bi₂Se₃ by over half."], "caution": "Some of these results are doubtful; see the notes after them.", "structure": {"cell": {"a": 6.377, "b": 7.118, "c": 7.135, "alpha": 95.64, "beta": 102.88, "gamma": 116.6}, "sites": [["Hf", "1a", 0, 0, 0], ["Hf", "2i", 0.0074, 0.672, 0.675], ["Hf", "2i", 0.2512, 0.8356, 0.3188], ["Hf", "2i", 0.2553, 0.1648, 0.6762], ["Hf", "2i", 0.2612, 0.521, 0.9997], ["Hf", "2i", 0.4981, 0.3261, 0.3246], ["N", "2i", 0.1081, 0.7411, 0.9965], ["N", "2i", 0.1235, 0.4155, 0.6653], ["N", "2i", 0.1265, 0.0844, 0.3368], ["N", "2i", 0.3666, 0.2577, 0.0007], ["N", "2i", 0.3685, 0.9121, 0.6515], ["N", "2i", 0.3756, 0.5836, 0.3354]], "relaxed_in": "r²SCAN", "starting_structure": "a calculated one from the Open Quantum Materials Database"}, "values": {"sites": {"Hf1": {"Vzz_1e21_V_per_m2": -4.94, "asymmetry": 0.91, "isotope": "177Hf", "quadrupole_coupling_size_MHz": 403, "highest_NQR_line_MHz": 78.7}, "Hf2": {"Vzz_1e21_V_per_m2": 2.45, "asymmetry": 0.5, "isotope": "177Hf", "quadrupole_coupling_size_MHz": 200, "highest_NQR_line_MHz": 41.7}, "Hf3": {"Vzz_1e21_V_per_m2": -9.1, "asymmetry": 0.41, "isotope": "177Hf", "quadrupole_coupling_size_MHz": 742, "highest_NQR_line_MHz": 156}, "Hf4": {"Vzz_1e21_V_per_m2": 2.98, "asymmetry": 0.15, "isotope": "177Hf", "quadrupole_coupling_size_MHz": 243, "highest_NQR_line_MHz": 51.9}, "Hf5": {"Vzz_1e21_V_per_m2": 8.54, "asymmetry": 0.54, "isotope": "177Hf", "quadrupole_coupling_size_MHz": 696, "highest_NQR_line_MHz": 145}, "Hf6": {"Vzz_1e21_V_per_m2": 2.59, "asymmetry": 0.2, "isotope": "177Hf", "quadrupole_coupling_size_MHz": 211, "highest_NQR_line_MHz": 45.1}, "N1": {"Vzz_1e21_V_per_m2": -0.44, "asymmetry": 0.73, "Vzz_axis": "towards a neighbouring Hf", "isotope": "14N", "quadrupole_coupling_size_MHz": 0.22, "highest_NQR_line_MHz": 0.205}, "N2": {"Vzz_1e21_V_per_m2": -0.21, "asymmetry": 0.93, "Vzz_axis": "towards a neighbouring Hf", "isotope": "14N", "quadrupole_coupling_size_MHz": 0.102, "highest_NQR_line_MHz": 0.101}, "N3": {"Vzz_1e21_V_per_m2": 0.39, "asymmetry": 0.43, "Vzz_axis": "towards a neighbouring Hf", "isotope": "14N", "quadrupole_coupling_size_MHz": 0.195, "highest_NQR_line_MHz": 0.167}, "N4": {"Vzz_1e21_V_per_m2": 0.22, "asymmetry": 0.12, "Vzz_axis": "at 52° to its shortest bond (to Hf)", "isotope": "14N", "quadrupole_coupling_size_MHz": 0.108, "highest_NQR_line_MHz": 0.084}, "N5": {"Vzz_1e21_V_per_m2": -0.4, "asymmetry": 0.56, "Vzz_axis": "towards a neighbouring Hf", "isotope": "14N", "quadrupole_coupling_size_MHz": 0.2, "highest_NQR_line_MHz": 0.178}, "N6": {"Vzz_1e21_V_per_m2": 0.39, "asymmetry": 0.48, "Vzz_axis": "at 78° to its shortest bond (to Hf)", "isotope": "14N", "quadrupole_coupling_size_MHz": 0.192, "highest_NQR_line_MHz": 0.167}}}, "ground_state": {"method": "r²SCAN", "program": "dft", "energy_above_hull_meV_per_atom": 0, "magnetic_order": "none"}, "notes_on_the_results": {"notes": ["At N2, a coarser mesh of k-points changes the gradient by 9%.", "At N3, a coarser mesh of k-points changes the gradient by 7%.", "At N4, a coarser mesh of k-points changes the gradient by 7%.", "At N6, a coarser mesh of k-points changes the gradient by 5%.", "By Löwdin's projections, N1's p orbital along the axis of Vzz holds 1.42 electrons, and the two across it 1.41 each on average; N3's p orbital along the axis of Vzz holds 1.42 electrons, and the two across it 1.42 each on average; N5's p orbital along the axis of Vzz holds 1.43 electrons, and the two across it 1.41 each on average. These counts move charge from anions to cations, so they compare only between sites with like neighbours, and to about 0.03 electron. In our tests an imbalance of under 0.2 electron followed the gradient poorly.", "At Hf1, Hf2, Hf3, Hf4, Hf5 and Hf6, a coarser mesh of k-points may change the gradient by up to a quarter, or by 0.04 × 10²¹ V/m² where it is small.", "Where the asymmetry is near 1, Vzz's sign and axis say little."]}, "run_times": {"this_property": ["r²SCAN single point with electric field gradients, 2 runs (23 atoms): 29 s (336 k-points) and 1.9 min (792 k-points) on 16 vCPUs (AMD EPYC).", "r²SCAN single point (23 atoms, 880 k-points): 3.3 min on 16 vCPUs (AMD EPYC).", "Together these used 91 vCPU-minutes."]}}